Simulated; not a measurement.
{"formula": "TlGe3TaO9", "space_group": "P-6c2", "property": "elastic stiffness", "method": {"name": "r²SCAN, from the stresses under strains of about 1% with the atoms relaxed, at 0 K", "program": "dft", "known_error": "In our tests of r²SCAN on semiconductors and insulators without moments, the bulk modulus was typically 6% from the measured one (167 crystals), and the shear modulus 4%, mostly too high (57)."}, "notes": ["The constants are the independent ones, in Voigt's notation, with x along a and y in the plane of a and b.", "The first three moduli are a polycrystal's, as Hill's means of Reuss's and Voigt's bounds, and they give the sound speeds and the Debye temperature. The hydrostatic bulk modulus is a single crystal's, in the limit of zero pressure. The minimum conductivity is Cahill's estimate of what vibrations alone would carry in the same solid fully disordered, at high temperature, and isn't the crystal's.", "An elastically stable crystal can still have unstable vibrations.", "The values leave out spin–orbit coupling.", "The remaining notes are on the crystal's structure and ground state.", "In a wide-gap oxide of Ti, V, Nb, Ta, Mo or W, the gap in r²SCAN is typically 0 to 15% below the measured edge of absorption, by our tests."], "structure": {"cell": {"a": 7.047, "c": 10.196}, "sites": [["Tl", "2a", 0, 0, 0], ["Ge", "6k", 0.4511, 0.0445, 0.25], ["Ta", "2c", "1/3", "2/3", 0], ["O", "6k", 0.4032, 0.2666, 0.25], ["O", "12l", 0.1063, 0.4333, 0.1102]], "relaxed_in": "r²SCAN", "starting_structure": "a measured one from the Crystallography Open Database"}, "values": {"bulk_modulus_GPa": 75.6, "shear_modulus_GPa": 37.3, "young_modulus_GPa": 96.0, "poisson_ratio": 0.29, "elastically_stable": true, "elastic_constants_GPa": {"C11": 120, "C12": 30.4, "C13": 58.1, "C33": 173, "C44": 29.1}, "density_g_per_cm3": 5.66, "hydrostatic_bulk_modulus_GPa": 72.9, "bulk_modulus_bounds_GPa": [72.9, 78.4], "shear_modulus_bounds_GPa": [36.3, 38.3], "universal_anisotropy_index": 0.36, "bulk_over_shear_modulus": 2.03, "young_moduli_along_x_y_z_GPa": [99.0, 99.0, 128], "linear_compressibilities_along_x_y_z_per_TPa": [5.98, 5.98, 1.76], "longitudinal_sound_speed_km_per_s": 4.71, "transverse_sound_speed_km_per_s": 2.57, "mean_sound_speed_km_per_s": 2.86, "debye_temperature_K": 341, "minimum_lattice_thermal_conductivity_W_per_m_K": 0.87}, "ground_state": {"method": "r²SCAN", "program": "dft", "energy_above_hull_meV_per_atom": 15, "magnetic_order": "none"}, "run_times": {"this_property": ["r²SCAN relaxation in a fixed cell for the elastic constants, 5 runs (28 atoms, 48 k-points): from 9 s (1 step) to 42 s (6 steps) on 16 vCPUs (AMD EPYC), summing to 2.1 min."]}}